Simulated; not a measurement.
{"formula": "Ta3GaC2", "space_group": "P6_3/mmc", "property": "relaxed structure and formation energy", "method": {"name": "r²SCAN", "program": "dft", "known_error": "On alloys and other crystals with few anions or none in our tests, it missed measured formation enthalpies by 0.05 eV per atom and volumes by 1.5% on average. Its competing phases and elements may have used any of our builds. Put on one zero, their energies agreed within 0.13 meV per atom in nine of ten, but about one magnetic run in fifty ended in another state."}, "notes": ["A learned potential took the relaxation's first steps, and DFT finished it. No distortion of lower symmetry was looked for, except any that an order of spins or orbitals brings, so the crystal may be unstable against one.", "The values with spin–orbit coupling rest on a further run, with no atom moved. All the others leave it out.", "The hull is built from a list of measured and predicted phases of these elements, in the same method. Most of those were relaxed by a learned potential and then loosely by DFT, which in a few left the potential's cell as it was.", "In our tests the cohesive energies of 22 transition metals missed by 0.4 eV per atom on average, and a compound carries its elements' errors in proportion.", "The states at the Fermi level are averaged over about 0.1 eV.", "A label such as Ta1 counts that element's sites, in the structure's order.", "The formation energy is relative to bcc Ta, α-Ga and graphite.", "Our list of phases has no other structure of this formula, so none was compared."], "values": {"formation_energy_eV_per_atom": -0.64, "energy_above_hull_meV_per_atom": 0, "cohesive_energy_eV_per_atom": 7.63, "band_gap_eV": 0.0, "states_at_fermi_level_per_eV_per_atom": 0.08, "unenhanced_sommerfeld_coefficient_mJ_per_K2_per_mol_of_atoms": 0.19, "density_g_per_cm3": 13.44, "volume_Å3_per_atom": 13.11, "magnetic_order": "none", "formation_energy_with_spin_orbit_eV_per_atom": -0.637, "band_gap_with_spin_orbit_eV": 0.0, "states_at_fermi_level_with_spin_orbit_per_eV_per_atom": 0.07, "dimensions_of_bonding": 3, "is_polar": false, "nearest_neighbours_Å": {"Ta–C": 2.19, "Ta–Ga": 2.81}, "neighbours": {"Ta1": "6 C at 2.21 Å and 12 Ta (6 at 3.10 and 6 at 3.13 Å) [TaC₆ octahedron]", "Ta2": "3 C at 2.19 Å, 3 Ga at 2.81 Å and 9 Ta (6 at 3.10 and 3 at 3.13 Å)", "Ga": "6 Ta at 2.81 Å and 6 Ga at 3.10 Å [anticuboctahedron]", "C": "6 Ta (3 at 2.19 and 3 at 2.21 Å) [CTa₆ octahedron]"}, "lowest_mixture_of_other_formulas": [{"formula": "Ta4GaC3", "space_group": "P6_3/mmc", "share_of_atoms": 0.667, "formation_energy_eV_per_atom": -0.66, "structure_is_from": "our own calculations"}, {"formula": "Ta2GaC", "space_group": "P6_3/mmc", "share_of_atoms": 0.333, "formation_energy_eV_per_atom": -0.577, "structure_is_from": "the Materials Project"}], "energy_above_that_mixture_meV_per_atom": -7}, "structure": {"cell": {"a": 3.095, "c": 18.964}, "sites": [["Ta", "2a", 0, 0, 0], ["Ta", "4f", "1/3", "2/3", 0.1354], ["Ga", "2b", 0, 0, 0.25], ["C", "4f", "1/3", "2/3", 0.5689]], "relaxed_in": "r²SCAN", "before_relaxation": {"source": "a calculated one, made by putting other elements into a structure from the Materials Project or the Crystallography Open Database and relaxing it with the learned potential PET-OMat", "space_group": "P6_3/mmc", "cell": {"a": 3.146, "c": 18.769}, "sites": [["Ta", "2a", 0, 0, 0], ["Ta", "4f", "1/3", "2/3", 0.1338], ["Ga", "2b", 0, 0, 0.25], ["C", "4f", "1/3", "2/3", 0.5705]]}}, "notes_on_the_results": {"notes": ["Through its 6 C, Ta1 shares edges with 12 Ta, and corners with 6 Ta (Ta–C–Ta 179°). Through its 3 C, Ta2 shares edges with 3 Ta, and corners with 9 Ta (Ta–C–Ta 90 to 179°). That count leaves out Ga.", "The relaxed crystal is itself among the listed phases, one built by analogy with a form of Ta₃AlC₂.", "No lower state came from starting with parallel spins.", "It has no gap, as the valence and conduction bands overlap, by at least 0.54 eV.", "With spin–orbit coupling it has no gap, as the valence and conduction bands overlap by at least 0.33 eV. Without it there is none, as they overlap by at least 0.54 eV. The two overlaps come from different k-points, so a change in them needn't all be the coupling's."]}, "run_times": {"relaxation_and_ground_state": ["The learned potential PET-MAD, first guess at the structure, which DFT may not use (12 atoms): 15 s on 4 vCPUs (Intel Xeon).", "r²SCAN single point, 5 runs (12 atoms): from 7 s (242 k-points, light settings) to 12 s (128 k-points, spin-polarised) on 4 vCPUs (AMD EPYC), summing to 47 s.", "r²SCAN relaxation, 2 runs (12 atoms): 7 s (288 k-points, 6 steps) and 8 s (768 k-points, 5 steps) on 16 vCPUs (AMD EPYC).", "r²SCAN single point with band energies, 2 runs (12 atoms, 507 k-points): 8 s (bands at 153 k-points) and 16 s (bands at 446 k-points) on 16 vCPUs (AMD EPYC).", "r²SCAN single point with band energies, 2 runs (12 atoms, 507 k-points, bands at 20 k-points): 11 s each on 4 vCPUs (AMD EPYC).", "r²SCAN single point with density of states (12 atoms, 200 k-points, 1,600-point k-mesh for the density of states): 6 s on 16 vCPUs (AMD EPYC).", "r²SCAN+SOC single point with density of states (12 atoms, 200 k-points, 1,600-point k-mesh for the density of states): 22 s on 16 vCPUs (AMD EPYC).", "r²SCAN+SOC single point with band energies (12 atoms, 200 k-points, bands at 11 k-points): 11 s on 16 vCPUs (AMD EPYC).", "Together these used 26 vCPU-minutes."]}}